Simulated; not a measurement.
{"formula": "C6H8F5NS", "space_group": "P-1", "property": "band gap", "method": {"name": "HSE06, without phonons or spin–orbit coupling, but for the values that name the coupling", "program": "dft", "known_error": "In our tests on crystals of molecules or rare-gas atoms, HSE06's gap was 2 to 4.6 eV narrower than our G₀W₀'s and 3.8 narrower than one measured band gap, though 0.3 above one edge of absorption."}, "notes": ["Coordinates of k are in the reciprocal axes of the conventional cell."], "caution": "The crystal's structure or ground state is in some doubt; see the notes after the results.", "values": {"band_gap_eV": 5.02, "gap_type": "indirect", "valence_top_at": "Γ", "conduction_bottom_at": "zone-boundary point k = (0.5, 0, −0.5)", "least_direct_gap_eV": 5.06, "least_direct_gap_at": "zone-boundary point k = (0.5, 0, −0.5)", "band_gap_with_spin_orbit_eV": 5.02}, "structure": {"cell": {"a": 7.09, "b": 7.74, "c": 8.794, "alpha": 62.31, "beta": 82.83, "gamma": 73.13}, "sites": [["C", "2i", 0.0398, 0.1216, 0.1764], ["C", "2i", 0.053, 0.9396, 0.3258], ["C", "2i", 0.0817, 0.169, 0.6448], ["C", "2i", 0.1136, 0.8117, 0.9395], ["C", "2i", 0.1859, 0.2389, 0.1445], ["C", "2i", 0.2448, 0.9255, 0.9052], ["H", "2i", 0.0795, 0.3104, 0.5321], ["H", "2i", 0.1701, 0.8816, 0.4182], ["H", "2i", 0.1435, 0.3283, 0.2158], ["H", "2i", 0.1304, 0.6729, 0.0581], ["H", "2i", 0.1937, 0.342, 1.0088], ["H", "2i", 0.3315, 0.1377, 0.1927], ["H", "2i", 0.328, 0.1813, 0.7406], ["H", "2i", 0.3637, 0.8834, -0.0077], ["N", "2i", 0.226, 0.0997, 0.7603], ["S", "2i", 0.4604, 0.5485, 0.6607], ["F", "2i", 0.21, 0.5659, 0.7021], ["F", "2i", 0.2871, 0.4786, 0.3497], ["F", "2i", 0.421, 0.7912, 0.6087], ["F", "2i", 0.4805, 0.4972, 0.8552], ["F", "2i", 0.5102, 0.2564, 0.756]], "relaxed_in": "r²SCAN+rVV10", "starting_structure": "a measured one from the Crystallography Open Database"}, "ground_state": {"method": "r²SCAN+rVV10", "program": "dft", "energy_above_hull_meV_per_atom": 294, "band_gap_eV": 3.88, "magnetic_order": "none"}, "notes_on_the_results": {"notes": ["Spin–orbit coupling doesn't change the gap in r²SCAN on this structure, and so is taken not to change HSE06's.", "The remaining notes are on the crystal's structure and ground state.", "The crystal's relaxation moved far from the starting structure.", "Its volume ends 10% smaller and its cell's b ends 8% shorter than in the measured structure from which it began. The calculation leaves out thermal and zero-point expansion."]}, "run_times": {"this_property": ["HSE06 single point with band energies (42 atoms, 18 k-points, bands at 8 k-points): 25 s on 16 vCPUs (AMD EPYC).", "r²SCAN single point, 2 runs (42 atoms): 6 s (36 k-points) and 18 s (120 k-points) on 16 vCPUs (AMD EPYC).", "r²SCAN single point with band energies, 3 runs (42 atoms, 36 k-points): from 8 s (bands at 15 k-points) to 16 s (bands at 121 k-points) on 16 vCPUs (AMD EPYC), summing to 37 s.", "r²SCAN+SOC single point with band energies (42 atoms, 36 k-points, with a search for the band edges over many further k-points): 33 s on 16 vCPUs (AMD EPYC).", "Together these used 32 vCPU-minutes.", "Of these, the runs added for a study of the band edges with spin–orbit coupling (methods run: r²SCAN, r²SCAN+SOC) used 25 vCPU-minutes.", "A calculation may also rest on runs that weren't added for it."]}}